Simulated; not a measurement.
{"material": "amorphous Sb₃₂Ge₁₃Te₅₅", "nominal_atomic_percent": {"Ge": 13.0, "Sb": 32.0, "Te": 55.0}, "how_its_cells_were_made": "A learned potential (a NEP) cooled 6 melts of about 100 atoms (starting temperature 1200 K) at 0.7 to 6.3 K/ps, under 0.3 GPa, and another, PET-MAD, annealed them. VASP, in r²SCAN+rVV10 without spin, then relaxed each glass's atoms and volume at 0 K. The melts were cooled under a load, which was chosen to bring six trial glasses near their measured densities. So fast a quench leaves more disorder than a real glass has, and the composition may really crystallise or unmix.", "cell": "Number 2 of 6. One cell's values scatter about the glass's.", "atoms_in_the_cell": {"Ge": 13, "Sb": 32, "Te": 55}, "structure": {"method": "A learned potential's quench, last relaxed in r²SCAN+rVV10 by our DFT code.", "cubic_cell_side_angstrom": 15.043, "positions_angstrom": {"Ge": [[11.38, 5.01, 2.64], [8.38, 2.98, 10.97], [9.19, 8.65, 4.09], [3.82, 13.9, 1.39], [4.68, 4.18, 4.06], [5.78, 7.52, 14.04], [4.19, 12.78, 4.73], [2.7, 7.94, 4.41], [6.05, 6.66, 6.99], [1.04, 2.37, 6.57], [4.22, 10.86, 13.99], [0.98, 14.94, 3.15], [8.23, 1.1, 12.73]], "Sb": [[12.52, 8.32, 0.81], [11.47, 7.23, 10.47], [11.0, 4.9, 8.73], [9.66, 12.4, 11.9], [0.48, 13.58, 8.49], [13.91, 2.23, 0.72], [14.19, 3.85, 12.01], [4.81, 6.03, 10.67], [2.09, 4.5, 3.11], [3.34, 4.11, 13.79], [12.59, 0.55, 5.34], [1.58, 10.29, 13.75], [7.33, 3.1, 7.1], [13.87, 4.5, 8.43], [8.74, 8.15, 10.92], [7.79, 3.98, 0.32], [6.61, 10.36, 7.0], [11.59, 12.48, 7.68], [14.01, 7.57, 13.5], [7.68, 10.82, 2.95], [9.59, 8.79, 13.62], [3.91, 11.6, 9.75], [8.22, 14.7, 5.12], [13.72, 5.18, 5.58], [7.94, 11.14, 13.92], [8.19, 4.87, 4.7], [4.15, 0.43, 8.17], [13.06, 12.39, 14.79], [2.36, 4.97, 9.32], [0.72, 9.13, 7.45], [8.66, 14.19, 0.83], [14.43, 11.85, 10.63]], "Te": [[0.12, 5.02, 14.39], [6.77, 2.75, 3.27], [7.24, 14.06, 11.43], [3.23, 6.86, 12.99], [10.98, 3.71, 4.92], [9.8, 0.65, 2.95], [7.49, 5.02, 9.11], [12.45, 7.49, 6.61], [10.26, 0.14, 7.11], [2.73, 1.22, 1.51], [13.52, 14.63, 1.84], [4.6, 13.46, 14.02], [0.55, 9.59, 4.67], [4.59, 8.62, 8.18], [1.62, 5.74, 5.7], [14.08, 10.54, 1.63], [11.21, 3.28, 0.66], [1.86, 9.88, 10.93], [14.92, 2.33, 4.1], [0.69, 12.93, 13.68], [11.7, 9.27, 4.63], [5.9, 13.28, 7.55], [4.57, 3.44, 6.64], [13.64, 6.36, 2.57], [13.35, 10.09, 8.66], [11.68, 5.95, 12.96], [5.22, 3.42, 11.7], [1.79, 2.96, 11.27], [12.27, 13.82, 10.04], [12.0, 10.16, 12.78], [8.4, 5.1, 12.81], [2.36, 12.15, 2.62], [2.2, 11.58, 7.33], [13.78, 12.97, 5.86], [9.2, 6.56, 2.27], [5.04, 9.36, 0.9], [6.49, 1.53, 14.65], [2.27, 15.01, 6.07], [9.14, 10.68, 9.66], [2.73, 14.18, 10.42], [5.34, 5.36, 0.76], [2.17, 7.09, 1.9], [13.73, 1.56, 7.76], [10.09, 11.68, 1.15], [6.01, 13.76, 2.85], [5.67, 6.65, 4.27], [9.05, 11.97, 5.18], [5.74, 10.13, 12.02], [10.44, 0.19, 13.87], [0.21, 6.64, 10.09], [8.54, 7.84, 6.57], [7.37, 0.94, 9.17], [10.96, 2.68, 10.43], [5.19, 10.22, 4.59], [14.01, 1.21, 13.16]]}}, "density": {"method": "The volume that VASP's r²SCAN+rVV10 gave after the learned potential's quench.", "known_error": "It was about 4% under the measured density in 32 chalcogenide glasses and films.", "g_per_cm3": 5.78}, "thermal_conductivity": {"method": "Calculated by the harmonic theory of Allen and Feldman, in r²SCAN+rVV10 without spin, by our plane-wave PAW DFT code. That relaxed the cell's atoms again at its volume, to 0.003 eV/Å, and found its force constants by perturbation theory, at 300 eV and Γ. They were interpolated to 4×4×4 wavevectors. The long-ranged forces of the Born charges are left out in this cell, where the filled and empty levels at that k-point, which may be a defect's, lie within 0.5 eV, and the levels there are smeared by 0.05 eV. A mode's diffusivity sums its couplings to the others by the heat flux, and we gave that sum's delta function a Gaussian's standard deviation of 0.27 meV, which is four spacings of the lower half of the modes. The modes have Bose–Einstein statistics, and the structure is frozen at every temperature. Anharmonicity, the long free paths of sound waves, any electrons' heat and a film's interfaces are left out.", "known_error": "It usually reads low, and it failed its check on changes. For about 35 chalcogenide glasses and films at room temperature, it gave a median of about 0.75 of the measured value, and 0.6 to 1.15 for eight in ten. Most bulk selenides read about 0.7, as did Ge₂Sb₂Te₅, the best-measured film, while one laboratory's films and two Te-rich glasses mostly read high. It followed the changes among bulk Ge–Ga–Se glasses, but among like tellurides it did worse than assuming none. Other temperatures are unchecked, and many such glasses soften or crystallise below 600 K.", "at_300_k_w_per_m_k": 0.156, "along_x_y_and_z_at_300_k_w_per_m_k": [0.164, 0.153, 0.15], "by_temperature_w_per_m_k": {"100 K": 0.146, "150 K": 0.152, "200 K": 0.154, "250 K": 0.155, "300 K": 0.156, "400 K": 0.156, "500 K": 0.157, "600 K": 0.157}}, "notes_on_the_results": {"remarks": ["5 of the 6 melts showed Bragg peaks at first, and ended amorphous only when cooled again, faster."]}, "run_times": ["r²SCAN+rVV10 relaxation, perturbation theory and Allen–Feldman sums in our DFT code (100 atoms): 3,007 s on 16 vCPUs (AMD EPYC)."]}